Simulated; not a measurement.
{"formula": "TlSrMnCl5", "space_group": "C2/c", "property": "band gap", "method": {"name": "HSE06, without phonons or spin–orbit coupling, but for the values that name the coupling", "program": "dft", "known_error": "In our tests on 44 magnetic insulators of 3d metals, HSE06 missed the measured gap, mostly an edge of absorption, by 0.7 eV on average, and was usually too wide."}, "notes": ["HSE06's band edges were sought on its k-mesh, at points where the ground state's bands lie at or near their edges, and where its own levels pointed to a narrower gap. So a place that symmetry doesn't fix is usually taken from those bands, and is only rough.", "Excitations within a partly filled d shell can absorb light far below this gap.", "That is with the moments along c, and is only an estimate, since a magnet's band edges may be other states in the two methods.", "Coordinates of k are in the reciprocal axes of the conventional cell.", "The remaining notes are on the crystal's structure and ground state.", "r²SCAN+U+rVV10 can choose the wrong magnetic order, or give one to a crystal that really has none."], "caution": "The crystal's structure or ground state is in some doubt; see the notes after the results.", "structure": {"cell": {"a": 8.912, "b": 12.336, "c": 9.767, "beta": 111.52}, "sites": [["Tl", "4e", 0, 0.3513, 0.25], ["Sr", "4a", 0, 0, 0], ["Mn", "4e", 0, 0.6799, 0.25], ["Cl", "4e", 0, 0.1075, 0.25], ["Cl", "8f", 0.1306, 0.2076, 0.631], ["Cl", "8f", 0.1705, 0.4289, 0.9474]], "relaxed_in": "r²SCAN+U+rVV10 (U = 1.7 eV on Mn)", "starting_structure": "a calculated one from the Alexandria database"}, "values": {"band_gap_eV": 5.39, "gap_type": "indirect, but nearly direct", "valence_top_at": "near k = (0.52, 0.02, 0.2)", "conduction_bottom_at": "near k = (0.32, 0.06, −0.37)", "least_direct_gap_eV": 5.42, "least_direct_gap_at": "near k = (0.4, 0, −0.4)", "band_gap_with_spin_orbit_eV": 5.07, "sizes_of_the_largest_moments_within_atomic_spheres_μB": {"Mn": 4.36}}, "ground_state": {"method": "r²SCAN+U+rVV10", "program": "dft", "energy_above_hull_meV_per_atom": 99, "band_gap_eV": 4.66, "band_gap_with_spin_orbit_eV": 4.34, "magnetic_order": "antiferromagnetic", "kind_of_order_is_decided_in_this_method": false}, "notes_on_the_results": {"notes": ["At their nearest, the two edges' k-points lie 0.27 Å⁻¹ apart.", "The gap with spin–orbit coupling is HSE06's, less the 0.32 eV that the coupling takes from the gap in r²SCAN+U+rVV10 on this structure.", "The remaining notes are on the crystal's structure and ground state.", "The magnetic order is undecided, since the lowest states are too close to rank with confidence.", "The gap depends on the order: in r²SCAN+U+rVV10 and on the same k-points, another state, with a net moment of 5.0 μB per formula unit, has a gap that is 0.05 eV narrower."]}, "run_times": {"this_property": ["HSE06 single point with band energies (16 atoms, 12 k-points, bands at 7 k-points, spin-polarised): 81 s on 16 vCPUs (Intel Xeon)."]}}